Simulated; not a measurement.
{"formula": "Ca4HgCl8", "space_group": "C2/m", "property": "band gap", "method": {"name": "HSE06, without phonons or spin–orbit coupling, but for the values that name the coupling", "program": "dft"}, "notes": ["The change that spin–orbit coupling makes to the gap is from HSE06 made self-consistent with it.", "Coordinates of k are in the reciprocal axes of the conventional cell."], "values": {"band_gap_eV": 4.5, "gap_type": "direct", "valence_top_at": "zone-boundary point k = (0.5, 0.5, −0.5)", "conduction_bottom_at": "zone-boundary point k = (0.5, 0.5, −0.5)", "least_direct_gap_eV": 4.5, "band_gap_with_spin_orbit_eV": 4.41, "least_direct_gap_with_spin_orbit_eV": 4.41}, "structure": {"cell": {"a": 18.914, "b": 4.078, "c": 12.695, "beta": 129.19}, "sites": [["Ca", "4i", 0.1419, 0, 0.4563], ["Ca", "4i", 0.3395, 0, 0.1758], ["Hg", "2a", 0, 0, 0], ["Cl", "4i", 0.0412, 0, 0.749], ["Cl", "4i", 0.2834, 0, 0.9171], ["Cl", "4i", 0.3281, 0, 0.6542], ["Cl", "4i", 0.3766, 0, 0.4202]], "relaxed_in": "r²SCAN+rVV10", "starting_structure": "a calculated one from the Alexandria database"}, "ground_state": {"method": "r²SCAN+rVV10", "program": "dft", "energy_above_hull_meV_per_atom": 53, "band_gap_eV": 3.96, "band_gap_with_spin_orbit_eV": 3.98, "magnetic_order": "none"}, "notes_on_the_results": {"notes": ["The conduction bands are as low at the zone-boundary point k = (1, 0, 0), to within 0.01 eV."], "on_the_method": {"known_error": "In our tests on ten ionic halides to which it gave 4 to 6 eV, HSE06 was 1.1 to 2.6 eV narrower than the measured band gap."}}, "run_times": {"this_property": ["HSE06 single point with band energies (13 atoms, 24 k-points, bands at 4 k-points): 32 s on 16 vCPUs (AMD EPYC).", "HSE06 single point (13 atoms, 16 k-points): 14 s on 16 vCPUs (Intel Xeon).", "HSE06+SOC single point (13 atoms, 16 k-points): 59 s on 16 vCPUs (Intel Xeon).", "Together these used 28 vCPU-minutes."]}}